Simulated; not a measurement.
{"formula": "SeO2", "space_group": "P4_2/mbc", "property": "a calculation that gave no result", "of": {"calculation": "a search for hops corrected by DFT", "settings": {"ion": "O", "by": "vacancy", "directions": 1}}, "method": {"name": "a search for hops corrected by DFT, for the crystal as relaxed in r²SCAN+rVV10", "program": "UPET 0.3.1, and the DFT code"}, "notes": ["The remaining notes are on the crystal's structure and ground state.", "The gap in r²SCAN+rVV10 is typically 20 to 30% too narrow, by our tests."], "structure": {"cell": {"a": 8.283, "c": 5.065}, "sites": [["Se", "8h", 0.1352, 0.207, 0], ["O", "8g", 0.3622, 0.8622, 0.25], ["O", "8h", 0.0586, 0.8278, 0]], "relaxed_in": "r²SCAN+rVV10", "starting_structure": "a calculated one from the Materials Project"}, "ground_state": {"method": "r²SCAN+rVV10", "program": "dft", "energy_above_hull_meV_per_atom": 0, "magnetic_order": "none"}, "notes_on_the_results": {"notes": ["No barrier is given for O by vacancies, since DFT didn't settle the saddle in 10 steps from the learned potential's structure. The search ran in the learned potential PET-MAD, in a supercell of 48 atoms that repeats every 9.7 Å, with the crystal's lattice held. The vacancy is made by removing O²⁻, against a uniform background charge. O has covalent bonds here, so a real vacancy may take a lower charge. As the potential relaxes it in this supercell, without DFT, the vacancy is lowest at O1. It is 0.03 eV higher at O2. In r²SCAN+rVV10, O1 is the lowest, and O2 is 0.37 eV higher. As DFT relaxed O1, an atom moved 0.8 Å, so its energy may be another form's. As DFT relaxed O2, an atom moved 1.0 Å, so its energy may be another form's. Energies are counted from the vacancy's lowest form, and the potential's values, in the same supercell, are in brackets. Those values and all of the potential's other figures below come from structures that the potential relaxed and DFT didn't. The vacancy's hop calculated in r²SCAN+rVV10 is one from O1 to O2, of 2.59 Å, with its saddle at 0.54 eV (1.06). DFT's steps broke off before they had settled the saddle at 0.54 eV, so that energy is only the last step's, and is no result. The potential's own energies, on structures that it relaxed and DFT didn't, give 1.06 eV in this supercell. Taken as they stand, DFT's give a path along c at 0.54 eV. That figure comes from a run that broke down, so it is no result. The potential's own figures are also in doubt, since the top of a hop that may decide the barrier changes from 1.06 to 0.28 eV between supercells of 48 and 288 atoms. Within one search, any second potential only recalculates the energies, with no atom moved, and its figures aren't given here.", "The remaining notes are on the crystal's structure and ground state.", "The crystal's relaxation began in space group Pbam with 24 atoms in the primitive cell, and ended within 0.03 Å of the higher symmetry of space group P4_2/mbc."]}, "run_times": {"this_calculation": ["The learned potential PET-MAD, relaxations and nudged elastic bands for a vacancy's hops, then single points of the smaller cell in PET-OMat (47 atoms, at least 4 paths, minima and saddles relaxed again with 287 atoms): 29 min on 16 vCPUs (Intel Xeon).", "The learned potential PET-MAD, finite-difference Hessian to precondition DFT's steps, 3 runs (47 atoms): 36 to 37 s each on 4 vCPUs (AMD EPYC), summing to 1.8 min.", "r²SCAN+rVV10 single point, 32 runs (47 atoms, 1 k-point, charged cell): 12 to 18 s each on 4 vCPUs (AMD EPYC), summing to 7.4 min.", "Together these used 8.4 vCPU-hours."]}}